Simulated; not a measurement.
{"formula": "Ga2Se3", "space_group": "Cc", "property": "point defect", "of": {"defect": "Se on Ga's site", "site": ["Ga", "4a", 0.032, 0.2514, 0.5036]}, "method": {"name": "DD-RSH-CAM supercell at one k-point, with the atoms held where r²SCAN left them after a search in PBEsol, and corrected for its size", "program": "VASP 6.6.1, with our DFT code for the band gap and the permittivities, and pydefect 0.10.1 for the correction", "known_error": "This sort of defect wasn't checked systematically, but donors' levels deeper than 0.1 eV were 0.4 eV from measured ones on average, and anion vacancies' 0.2 eV."}, "notes": ["Only the nearest neighbours are listed, so longer bonds may be left out.", "The remaining notes are on the crystal's structure and ground state.", "The gap in r²SCAN is typically 20 to 30% too narrow, by our tests."], "caution": "Some of these results are doubtful; see the notes after them.", "structure": {"cell": {"a": 6.727, "b": 11.829, "c": 6.696, "beta": 108.6}, "sites": [["Ga", "4a", 0, 0.085, 0], ["Ga", "4a", 0.032, 0.2514, 0.5036], ["Se", "4a", 0.1342, 0.4146, 0.3631], ["Se", "4a", 0.145, 0.2565, 0.8898], ["Se", "4a", 0.1617, 0.0782, 0.3849]], "relaxed_in": "r²SCAN", "starting_structure": "a measured one from the Crystallography Open Database"}, "values": {"host_band_gap_eV": 2.52, "stable_charges": [3, 1, 0, -1, -2, -3], "further_charges_may_be_stable": true, "transition_levels": [{"charges": "+3/+1", "above_valence_band_eV": 0.58, "below_conduction_band_eV": 1.94}, {"charges": "+1/0", "above_valence_band_eV": 0.6, "below_conduction_band_eV": 1.92}, {"charges": "0/-1", "above_valence_band_eV": 0.81, "below_conduction_band_eV": 1.71}, {"charges": "-1/-2", "above_valence_band_eV": 2.14, "below_conduction_band_eV": 0.38}, {"charges": "-2/-3", "above_valence_band_eV": 2.29, "below_conduction_band_eV": 0.23}]}, "ground_state": {"method": "r²SCAN", "program": "our DFT code", "energy_above_hull_meV_per_atom": 0, "magnetic_order": "none"}, "notes_on_the_results": {"notes": ["Charges from +3 to −3 were calculated, in a supercell of 50 atoms whose images lie 10.9 Å apart. There, at one mean-value k-point, away from Γ, VASP relaxed 27 defect structures with PBEsol, and then, with r²SCAN, the best at each charge that the defect held. A relaxation stops, often at its first step in the second functional, once it is predicted to gain under 4 meV more in the first or 8 meV in the second, and that gain is counted. One that runs out of steps may have up to 50 meV left. The size correction (after Kumagai and Oba) uses a static permittivity of 9.5 to 12.0 by axis. Of two sites it is on the one that is lowest at a charge of +3, by 0.90 eV in PBEsol. Its other charges were started only there, and on another site its levels may differ.", "VASP then ran DD-RSH-CAM on eight of the defect's structures and on the perfect cell, with the atoms held. Those are the states that were stable in r²SCAN or might become so, and the hybrid hasn't tested any other charge. The valence-band top is the perfect cell's highest level, moved by r²SCAN's step from its k-point to the true top, and the gap of 2.5 eV is DD-RSH-CAM's by our DFT code. DD-RSH-CAM's share of exact exchange falls from 100% at short range to 14% at long range, which is the inverse of the crystal's electronic permittivity, and is half way between at 0.4 Å.", "As the Fermi level rises through the gap, the defect's charge goes from +3 to +1, then 0, then −1, then −2, then −3. (+3/+1) lies 0.58 eV above the valence-band top and 1.94 eV below the conduction-band bottom. It takes more than one electron at once, but there the charge +2 lies 0.00 eV higher, so near that a negative U isn't shown. (+1/0) lies 0.60 eV above the valence-band top and 1.92 eV below the conduction-band bottom. (0/−1) lies 0.81 eV above the valence-band top and 1.71 eV below the conduction-band bottom. (−1/−2) lies 2.14 eV above the valence-band top and 0.38 eV below the conduction-band bottom. (−2/−3) lies 2.29 eV above the valence-band top and 0.23 eV below the conduction-band bottom.", "Counting from the valence-band top, the study from r²SCAN's energies, in HSE06's gap of 2.1 eV, has (+3/+1) at 0.14 eV; (+1/0) unsettled at 0.34 eV; (0/−1) at 0.81 eV; (−1/−2) at 1.85 eV; (−2/−3) at 2.03 eV. That puts (+3/+1) 1.97 eV, (0/−1) 1.30 eV, (−1/−2) 0.26 eV and (−2/−3) 0.08 eV below HSE06's conduction-band bottom. That study's energy at a charge of 0 isn't plain r²SCAN's, whose self-interaction tends to spread a carrier. The trapped hole's energy is taken from its orbital, as calculated in the same structure without that carrier.", "At a charge of +3, it has 2 Se at 2.39 to 2.42 Å, where Ga had 4 Se at 2.34 to 2.47 Å (of which 2 Se are now 3.08 to 3.29 Å away), and one Se atom has moved 0.9 Å away from the defect's site. At a charge of +1, it has 3 Se at 2.36 to 2.80 Å, where Ga had 4 Se at 2.34 to 2.47 Å (of which 1 Se is now 2.90 Å away). At a charge of 0, with one unpaired electron and 84% of the atoms' spin on two Se, it has 3 Se at 2.36 to 2.83 Å, where Ga had 4 Se at 2.34 to 2.47 Å (of which 1 Se is now 3.11 Å away), and lies 0.6 Å off the site. At a charge of −1, it has 3 Se at 2.37 to 2.82 Å, where Ga had 4 Se at 2.34 to 2.47 Å (of which 1 Se is now 3.47 Å away), and lies 0.8 Å off the site. At a charge of −2, with one unpaired electron and 73% of the atoms' spin on two Se, it has 2 Se at 2.40 to 2.80 Å and 1 Ga at 2.59 Å, where Ga had 4 Se at 2.34 to 2.47 Å (of which 2 Se are now 3.17 to 3.51 Å away), and lies 1.3 Å off the site, and one Se atom has moved 1.0 Å away from the defect's site.", "With self-interaction taken out, the study in r²SCAN traps a hole 0.81 eV from the valence-band top, at a charge of 0. Methods can differ by half an eV or more on such a carrier, even on one structure.", "That near the conduction-band bottom, and at so high a charge, (−2/−3) may not lie in the gap at all, given the error of the correction for the cell's size.", "The charges 0 and −2 are stable by 0.11 eV at most, which is within this method's error, so they may not all be stable.", "The remaining notes are on the crystal's structure and ground state.", "Only estimates put some other structures of this formula higher, so one may still be lower. They rest partly on a stored DFT result in VASP's r²SCAN, shifted by a fit to the scale of our DFT code's r²SCAN, and partly on a structure that a learned potential relaxed, and DFT didn't."]}, "run_times": {"this_property": ["Our DFT code, r²SCAN DFPT permittivity and Born charges with their ground state (10 atoms, 4×4×4 k-mesh, 6×6×6 k-mesh for the density and further k-points of its own for the field's response): 11 min on 4 vCPUs (Intel Xeon Platinum 8175M).", "Our DFT code, RPA@r²SCAN dielectric matrix at one q-point with its ground state (10 atoms, 3 k-points, 1,053 empty bands, 150 eV screening cutoff): 19 s on 16 vCPUs (AMD EPYC).", "Our DFT code, DD-RSH-CAM single point (10 atoms, 36 k-points): 92 s on 16 vCPUs (AMD EPYC).", "Our DFT code, DD-RSH-CAM's screened stand-in single point with band energies (10 atoms, 36 k-points, bands at 1 k-point): 83 s on 16 vCPUs (AMD EPYC).", "Our DFT code, r²SCAN single point (10 atoms, 36 k-points): 5 s on 4 vCPUs (AMD EPYC 9R05).", "Our DFT code, HSE06 single point with band energies (10 atoms, 36 k-points, bands at 1 k-point): 69 s on 16 vCPUs (AMD EPYC).", "Our DFT code, r²SCAN single point with band energies (10 atoms, 80 k-points, bands at 4 k-points): 47 s on 4 vCPUs (Intel Xeon).", "Our DFT code, r²SCAN DFPT Γ-point phonons, permittivity and Born charges with their ground state (10 atoms, 4×4×4 k-mesh, 6×6×6 k-mesh for the density and further k-points of its own for the field's response): 2.1 min on 16 vCPUs (AMD EPYC).", "pydefect, finite-size charge corrections, 40 runs: 2 to 3 s each on 4 vCPUs (AMD EPYC), summing to 95 s.", "Its runs, timed or not, include those on the perfect crystal, and the semilocal search for the defect's structures."]}}